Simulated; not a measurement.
{"formula": "Ba3MoO6", "space_group": "R-3", "property": "Seebeck coefficient against doping and temperature", "of": {"carriers": "electrons"}, "method": {"name": "Boltzmann equation at a constant relaxation time, on HSE06's bands with spin–orbit coupling, as our own script fitted them to its levels and r²SCAN's", "program": "The DFT code and BoltzTraP2 26.3.1", "known_error": "In our only tests with gaps over 1 eV in r²SCAN, on three oxides and TiCoSb, whose gaps reach 2.2 eV, it fell short of all 14 measured coefficients, typically by a third."}, "notes": ["BoltzTraP2 interpolated the bands from 73 k-points that symmetry leaves distinct, and misses further points near the edges by about 3 meV.", "Each mass is that of one parabolic band with as many electrons and the same conductivity or Seebeck coefficient.", "The values without an axis are for grains of all orientations side by side.", "While one sign of carrier conducts, the coefficient depends on how the relaxation time changes with energy, and not on its length. The second set of values has scattering in proportion to the density of states, which in doped crystals missed measurements by more, nearly always falling short, and sometimes had the wrong sign.", "The highest power factor is sought among the dopings of 10¹⁷ to 10²¹ per cm³ that give the coefficient the carriers' own sign, and leave the Fermi level within 0.5 eV of the gap.", "Doping only moves the Fermi level in the static crystal's bands, which is crude at 10²¹ per cm³. Phonon drag and polarons are left out, and whether the crystal can be so doped or so heated isn't calculated.", "The remaining notes are on the crystal's structure and ground state.", "The gap in r²SCAN is typically 20 to 30% too narrow, by our tests."], "structure": {"cell": {"a": 10.305, "c": 11.999}, "sites": [["Ba", "18f", 0.0401, 0.2692, 0.2064], ["Mo", "3a", 0, 0, 0], ["Mo", "3b", 0, 0, 0.5], ["O", "18f", 0.0249, 0.1635, 0.9059], ["O", "18f", 0.0225, 0.1674, 0.4104]], "relaxed_in": "r²SCAN", "starting_structure": "a calculated one from the Alexandria database"}, "values": {"net_doping_per_cm3": [1e+18, 1e+19, 1e+20, 1e+21], "seebeck_coefficient_microvolt_per_K": {"300 K": [-625, -427, -234, -67], "600 K": [-705, -507, -310, -124], "900 K": [-754, -555, -357, -166]}, "seebeck_coefficient_with_scattering_by_density_of_states_microvolt_per_K": {"300 K": [-566, -368, -178, -16], "600 K": [-650, -451, -254, -67], "900 K": [-700, -502, -304, -110]}, "seebeck_coefficient_by_axis_microvolt_per_K": {"a": {"300 K": [-626, -428, -235, -68], "600 K": [-706, -508, -311, -124], "900 K": [-754, -555, -358, -166]}, "c": {"300 K": [-623, -425, -232, -63], "600 K": [-703, -505, -308, -122], "900 K": [-753, -554, -357, -166]}}, "conductivity_over_relaxation_time_1e18_per_ohm_m_s": {"300 K": [0.019, 0.19, 1.8, 13], "600 K": [0.012, 0.12, 1.2, 9.1], "900 K": [0.0081, 0.081, 0.8, 6.6]}, "conductivity_over_relaxation_time_by_axis_1e18_per_ohm_m_s": {"a": {"300 K": [0.02, 0.2, 1.9, 14], "600 K": [0.013, 0.13, 1.3, 9.8], "900 K": [0.0087, 0.087, 0.85, 7.1]}, "c": {"300 K": [0.016, 0.16, 1.6, 11], "600 K": [0.011, 0.1, 1.0, 7.7], "900 K": [0.0069, 0.069, 0.68, 5.6]}}, "fermi_level_above_the_conduction_band_bottom_eV": {"300 K": [-0.13, -0.07, 0.0, 0.1], "600 K": [-0.32, -0.2, -0.08, 0.07], "900 K": [-0.54, -0.36, -0.18, 0.02]}, "conductivity_mass_in_electron_masses": {"300 K": [1.5, 1.5, 1.6, 2.2], "600 K": [2.3, 2.3, 2.4, 3.1], "900 K": [3.5, 3.5, 3.5, 4.3]}, "seebeck_mass_in_electron_masses": {"300 K": [2.8, 2.8, 2.8, 2.3], "600 K": [2.6, 2.6, 2.6, 2.3], "900 K": [2.5, 2.5, 2.5, 2.4]}, "highest_power_factor_over_relaxation_time_1e10_W_per_m_K2_s": {"300 K": 11, "600 K": 17, "900 K": 18}, "doping_at_that_power_factor_per_cm3": {"300 K": 2e+20, "600 K": 4e+20, "900 K": 7e+20}, "seebeck_coefficient_at_that_power_factor_microvolt_per_K": {"300 K": -165, "600 K": -186, "900 K": -190}, "gap_of_these_bands_eV": 3.76}, "ground_state": {"method": "r²SCAN", "program": "dft", "energy_above_hull_meV_per_atom": 60, "magnetic_order": "none"}, "notes_on_the_results": {"notes": ["The bands are r²SCAN's, corrected by a fit to HSE06's own levels at 36 k-points. Near the edges the fit misses a point that is left out of it by about 2 meV, on average.", "The bands have a gap of 3.76 eV, against a gap of 2.77 eV in r²SCAN with spin–orbit coupling.", "Within 0.3 eV of their bottom, the conduction bands have minima at the zone-boundary point k = (0.5, 0.5, 0) (3 valleys), at the zone-boundary point k = (0, 1, 0.5) (one valley, 0.18 eV higher) and at the zone-boundary point k = (0, 1, 0.5) (one valley, 0.20 eV higher). Here k is in the reciprocal axes of the conventional cell. Valleys with a barrier of under 15 meV between them count as one.", "The remaining notes are on the crystal's structure and ground state.", "Another structure of this formula, one from Alexandria in space group P2_1/c, lies 37 meV per atom below the crystal."]}, "run_times": {"this_property": ["r²SCAN+SOC single point with band energies, 3 runs (20 atoms, 32 k-points): from 18 s (bands at 6 k-points) to 2.1 min (bands at 83 k-points) on 16 vCPUs (Intel Xeon), summing to 2.9 min.", "Gaussian-process model of a hybrid's correction to the bands, 3 runs: 2 s each on 4 vCPUs (Intel Xeon), summing to 6 s.", "HSE06+SOC single point with band energies, 5 runs (20 atoms, 3×3×3 k-mesh, bands at 6 k-points, light settings): 2.0 to 3.2 min each on 32 vCPUs (Intel Xeon), summing to 13 min.", "BoltzTraP2, band interpolation and Boltzmann transport (20 atoms, 23 bands, 73 irreducible k-points): 5 s on 4 vCPUs (Intel Xeon).", "BoltzTraP2, band interpolation and search for valleys (20 atoms, 23 bands, 73 irreducible k-points): 2 s on 4 vCPUs (Intel Xeon).", "Together these used 7.8 vCPU-hours."]}}